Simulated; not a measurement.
{"material": "amorphous B₅₂H₂₀C₁₄Si₁₄ at 2.063 g/cm³", "family": "covalent amorphous films", "design": {"base": "B", "second": "C", "second_percent": 14, "third": "H", "third_percent": 20, "fourth": "Si", "fourth_percent": 14, "packing": 89}, "nominal_atomic_percent": {"B": 52.0, "C": 14.0, "H": 20.0, "Si": 14.0}, "method": "One cell of this glass, which learned potentials quenched from the melt and DFT then relaxed. One cell's values scatter about the glass's. Springs hindered gas molecules from forming while it was hot, and where there is Si they also hinder any O from bonding to C or H. The density is an input. So fast a quench leaves far more dangling bonds than a real film has, and the composition may really crystallise or unmix. VASP then calculated the cells in r²SCAN+rVV10 at one k-point, without spin. A cell counts as relaxed if no force is over 0.15 eV/Å. A learned potential proposes how the ions follow a strain or a field, and directions in which it slides are pinned. That can leave one cell's modulus a fifth too high. The moduli are Voigt's averages, an upper bound. Neighbours are counted within 0.4 Å of the sum of their covalent radii but not across four-membered rings, and their means are over the atoms other than hydrogen. The mean bond length averages each kind of bond's median, and leaves out bonds to hydrogen. The formation energy is from the elements' crystals and molecules, whose runs had their own cutoff and k-meshes, with no correction. The electrons' responses are plain r²SCAN's. The spectrum is of independent electrons on a finer mesh, with the empty bands raised by HSE06's shift. The index is at 633 nm, from ε∞ in a finite field, with that spectrum's dispersion. A defect's absorption can pull a cell's index below √ε∞.", "check_against_measurements": {"summary": "Against measurements on deposited films, at their measured densities, this method's mean error, and its root-mean-square error in a change, were: Young's modulus 15% high and 31% (9 cases, and 4 with no value); index 31% high and 76% (10 cases, and 7 with no value); dielectric constant κ 4% low and 23% (13 cases, and 1 with no value). Over amorphous materials of all sorts, they were 1% high and 2% for 50 bond lengths, and 1% high and 13% for 53 coordination numbers. The index did no better than predicting no change. No formation energy or thermal conductivity was compared.", "properties": {"Young's modulus": {"bar": "missed, with an error in a change of 31%, against a bar of 22% and 143% for predicting no change", "least_change_taken_as_resolved": "37%"}, "dielectric constant κ": {"bar": "missed, with an error in a change of 23%, against a bar of 15% and 40% for predicting no change", "least_change_taken_as_resolved": "27%"}, "mean bond length": {"bar": "missed, with an error in a change of 2.7% among films, against a bar of 2% and 22% for predicting no change", "least_change_taken_as_resolved": "4%"}, "mean coordination number": {"bar": "missed, with an error in a change of 13% (15% among films), against a bar of 10% and 69% for predicting no change", "least_change_taken_as_resolved": "17%"}}, "failed": {"refractive index": "an error in a change of 76%, against a bar of 3.5% and 18% for predicting no change"}}, "atoms_in_the_cell": {"B": 61, "C": 16, "H": 23, "Si": 16}, "density_g_per_cm3": 2.063, "youngs_modulus_gpa": 160.321, "mean_coordination": 5.054, "mean_bond_length_angstrom": 1.821, "formation_energy_ev_per_atom": 0.154, "pressure_gpa": 1.121, "bulk_modulus_gpa": 96.292, "shear_modulus_gpa": 65.571, "failures": [], "structure_from_the_learned_potential": {"cubic_cell_side_angstrom": 10.215, "positions_angstrom": {"B": [[4.99, 7.174, 6.466], [3.02, 4.159, 9.274], [0.673, 4.505, 3.659], [3.385, 7.743, 5.917], [8.076, 0.567, 8.16], [4.065, 4.984, 3.106], [8.867, 1.749, 9.222], [1.538, 5.755, 2.806], [8.055, 1.817, 0.584], [5.757, 6.173, 9.58], [7.429, 9.212, 0.205], [1.223, 4.363, 9.569], [3.504, 5.175, 8.019], [3.975, 6.126, 5.457], [2.958, 6.813, 8.442], [3.015, 5.068, 0.698], [1.956, 5.746, 7.378], [4.817, 5.425, 6.842], [0.853, 2.698, 0.382], [5.398, 0.902, 3.002], [0.988, 7.314, 3.363], [7.121, 1.542, 9.266], [5.845, 8.345, 3.328], [0.033, 8.275, 0.406], [0.707, 1.29, 1.475], [3.999, 2.621, 1.157], [0.334, 6.761, 1.821], [2.675, 8.084, 0.824], [3.705, 2.615, 9.45], [5.22, 6.336, 1.016], [9.47, 7.563, 2.973], [2.641, 6.7, 10.102], [8.249, 9.18, 8.847], [5.69, 5.032, 2.256], [3.877, 8.032, 7.599], [2.264, 6.296, 5.733], [1.145, 5.991, 4.508], [9.573, 0.907, 0.425], [5.571, 1.308, 5.155], [1.168, 7.316, 0.381], [9.742, 5.257, 4.766], [9.193, 4.621, 3.215], [6.722, 10.032, 9.04], [3.587, 6.682, 1.339], [8.585, 6.22, 3.796], [8.975, 6.022, 2.083], [1.97, 2.693, 9.15], [8.252, 0.133, 1.344], [2.062, 7.548, 7.027], [6.357, 3.541, 1.52], [1.251, 6.553, 9.105], [4.366, 1.154, 7.272], [9.582, 0.155, 8.98], [3.177, 4.896, 6.347], [5.59, 0.796, 1.337], [4.695, 6.521, 8.243], [0.22, 4.958, 1.987], [9.996, 7.039, 4.616], [5.404, 4.736, 0.532], [9.157, 9.401, 0.147], [5.002, 9.54, 2.086]], "C": [[5.351, 2.292, 1.906], [4.455, 0.588, 5.935], [6.86, 9.226, 4.207], [1.626, 2.12, 7.698], [6.114, 2.536, 8.537], [4.691, 2.045, 8.403], [5.743, 2.872, 5.071], [7.879, 3.206, 1.377], [0.408, 4.113, 0.666], [6.828, 0.595, 0.417], [8.454, 3.256, 2.831], [4.323, 8.836, 3.358], [4.083, 3.898, 0.275], [2.947, 5.5, 2.231], [6.5, 0.533, 4.178], [0.722, 5.323, 8.368]], "H": [[5.795, 4.771, 6.78], [0.579, 1.993, 2.46], [2.957, 3.856, 5.822], [7.405, 1.127, 4.034], [2.206, 2.64, 6.943], [0.385, 10.163, 8.42], [4.263, 5.837, 4.233], [5.098, 3.379, 5.775], [7.978, 0.773, 6.992], [6.771, 3.201, 5.247], [6.091, 3.518, 9.017], [1.857, 1.056, 7.613], [9.175, 2.453, 2.972], [6.911, 6.194, 9.296], [0.582, 2.223, 7.421], [7.664, 3.046, 3.544], [9.832, 1.373, 5.364], [6.559, 2.688, 7.553], [9.27, 2.753, 8.744], [9.459, 4.722, 5.786], [1.185, 3.446, 3.849], [8.322, 4.484, 7.571], [4.276, 1.036, 3.426]], "Si": [[1.288, 0.086, 2.971], [9.052, 5.507, 8.362], [8.502, 7.73, 7.462], [3.812, 9.409, 5.021], [6.716, 6.493, 3.031], [3.732, 9.677, 0.365], [8.539, 9.387, 3.221], [4.757, 9.656, 8.534], [0.191, 8.258, 6.21], [8.761, 4.669, 0.483], [6.799, 8.02, 5.769], [6.193, 8.043, 1.172], [2.62, 8.377, 2.753], [5.104, 3.403, 3.411], [10.111, 0.004, 4.851], [2.548, 1.434, 0.663]]}}, "structure_relaxed_by_dft": {"cubic_cell_side_angstrom": 10.215, "positions_angstrom": {"B": [[4.998, 7.104, 6.474], [3.048, 4.119, 9.268], [0.669, 4.507, 3.635], [3.409, 7.664, 5.888], [8.077, 0.552, 8.157], [4.056, 4.949, 3.085], [8.871, 1.752, 9.194], [1.515, 5.789, 2.746], [8.062, 1.856, 0.557], [5.768, 6.152, 9.564], [7.437, 9.253, 0.228], [1.188, 4.31, 9.532], [3.491, 5.134, 8.003], [4.018, 6.045, 5.42], [2.933, 6.763, 8.404], [3.07, 5.119, 0.707], [1.948, 5.715, 7.337], [4.822, 5.356, 6.846], [0.851, 2.654, 0.41], [5.373, 0.946, 3.036], [0.982, 7.339, 3.356], [7.119, 1.555, 9.242], [5.873, 8.469, 3.205], [10.208, 8.226, 0.497], [0.658, 1.343, 1.545], [4.046, 2.601, 1.13], [0.295, 6.798, 1.814], [2.626, 8.092, 0.795], [3.768, 2.597, 9.495], [5.166, 6.41, 1.078], [9.48, 7.603, 2.988], [2.63, 6.684, 10.097], [8.25, 9.182, 8.882], [5.644, 5.044, 2.223], [3.884, 7.973, 7.584], [2.293, 6.231, 5.685], [1.158, 5.989, 4.471], [9.579, 0.926, 0.411], [5.632, 1.291, 5.186], [1.161, 7.306, 0.341], [9.764, 5.268, 4.778], [9.18, 4.624, 3.231], [6.708, 10.031, 9.056], [3.567, 6.711, 1.366], [8.621, 6.236, 3.839], [8.923, 6.042, 2.101], [1.992, 2.651, 9.195], [8.26, 0.178, 1.35], [2.073, 7.504, 6.966], [6.373, 3.574, 1.61], [1.25, 6.493, 9.127], [4.436, 1.059, 7.356], [9.587, 0.152, 8.986], [3.182, 4.835, 6.324], [5.611, 0.877, 1.357], [4.69, 6.484, 8.231], [0.182, 4.958, 1.953], [10.012, 7.071, 4.636], [5.294, 4.868, 0.5], [9.162, 9.409, 0.175], [4.976, 9.618, 2.055]], "C": [[5.415, 2.336, 1.947], [4.585, 0.51, 5.98], [6.886, 9.255, 4.163], [1.7, 2.03, 7.748], [6.134, 2.573, 8.519], [4.712, 2.105, 8.375], [5.657, 2.844, 5.101], [7.866, 3.265, 1.311], [0.381, 4.092, 0.637], [6.833, 0.635, 0.412], [8.352, 3.314, 2.834], [4.34, 8.855, 3.34], [4.084, 3.907, 0.295], [2.939, 5.517, 2.225], [6.516, 0.569, 4.156], [0.716, 5.294, 8.336]], "H": [[5.805, 4.702, 6.813], [0.356, 2.036, 2.487], [2.953, 3.786, 5.819], [7.403, 1.18, 3.962], [2.274, 2.566, 6.993], [0.383, 10.14, 8.411], [4.426, 5.796, 4.237], [5.019, 3.295, 5.854], [7.994, 0.735, 6.978], [6.652, 3.3, 5.161], [6.139, 3.546, 9.022], [2.002, 0.974, 7.699], [8.973, 2.437, 3.03], [6.951, 6.233, 9.371], [0.653, 2.062, 7.445], [7.497, 3.196, 3.502], [9.832, 1.402, 5.317], [6.59, 2.721, 7.534], [9.302, 2.74, 8.696], [9.499, 4.745, 5.809], [1.207, 3.461, 3.826], [8.263, 4.513, 7.57], [4.218, 1.121, 3.443]], "Si": [[1.345, 0.156, 2.993], [9.045, 5.521, 8.335], [8.52, 7.755, 7.501], [4.022, 9.296, 5.089], [6.879, 6.418, 2.819], [3.648, 9.681, 0.335], [8.56, 9.411, 3.21], [4.748, 9.599, 8.524], [0.201, 8.281, 6.238], [8.793, 4.684, 0.42], [6.749, 8.11, 5.816], [6.207, 8.077, 1.162], [2.617, 8.441, 2.735], [4.815, 3.24, 3.495], [10.147, 0.02, 4.853], [2.54, 1.459, 0.737]]}}, "run_times": ["melt and quenches on learned NEPs in LAMMPS, and an anneal on PET-MAD-S 1.6, 6 runs (114 to 116 atoms): 7,262 to 12,357 s each on 4 vCPUs (AMD EPYC).", "r²SCAN+rVV10 relaxation in VASP, 6 runs (114 to 116 atoms): 376 to 923 s each on 16 vCPUs (AMD EPYC, Intel Xeon).", "r²SCAN response to a field in VASP, 4 runs (114 to 116 atoms): 656 to 1,694 s each on 16 vCPUs (AMD EPYC, Intel Xeon).", "r²SCAN+rVV10 force constants in VASP, 4 runs (114 to 116 atoms): 464 to 908 s each on 16 vCPUs (AMD EPYC, Intel Xeon).", "r²SCAN+rVV10 elastic constants in VASP, 6 runs (114 to 116 atoms): 858 to 1,117 s each on 16 vCPUs (AMD EPYC, Intel Xeon).", "HSE06 levels in VASP, 4 runs (114 to 116 atoms): 51 to 81 s each on 16 vCPUs (AMD EPYC, Intel Xeon).", "r²SCAN optical spectrum in VASP, 4 runs (114 to 116 atoms): 221 to 435 s each on 16 vCPUs (AMD EPYC, Intel Xeon)."]}